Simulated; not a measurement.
{"formula": "K2BaPuBr8", "space_group": "P2/m", "property": "orbital make-up of the electronic states", "method": {"name": "r²SCAN+U (U = 1 eV on Pu), with Löwdin's projections of the states", "program": "dft", "known_error": "We haven't tested it with a U on an f shell, and without a U another choice of orbitals often changes a share by 10 to 60% of itself, and typically moves a centre by 0.1 eV, or by 0.3 for an early metal's d and 0.7 for a metal's p."}, "notes": ["The DFT code projects the states on free atoms' orbitals, made orthogonal by Löwdin's method, and our own script averages over energy, so counts and shares are approximate.", "A shell's centre is the mean energy of the middle 80% of its filled states, over all its element's atoms, and its marks are the means around their 10% and 90% points. Its count includes its share of the bonds, so a formally empty shell has one too.", "Energies are from the valence-band top, and states are counted down to −12 eV, or −17 for K 3p, Ba 5p, Pu 6d and Br 4p. A shell may have gaps between its marks, so its centre is a mean and needn't be a level. Weight in a distant band can pull a mark far out, and the centre too.", "The U lowers the filled states of the shell that it acts on and raises the empty ones, so these figures depend on its size.", "In reality the 5f states of Pu are much changed by spin–orbit coupling and by correlation, which are left out, so their figures are only a rough guide.", "The shares of the highest filled and the lowest empty state are means over any states that are degenerate with them. Those within 0.3 eV can differ, since a flatter band nearby can outweigh that state.", "The rest of the states lies in shells that aren't named, such as most elements' outer s, or in no orbital, as between the atoms. Most metals' empty p shells aren't projected on, so their neighbours' counts and shares take in part of that weight.", "The empty d shell of Ba is projected on for the shares, and not for the counts.", "The d shells of Ba and Pu are wide enough to take in part of the neighbours' states, so their weight in the filled states can be too high.", "These states are calculated without spin–orbit coupling, which would split Ba 5p and Br 4p.", "The remaining notes are on the crystal's structure and ground state.", "r²SCAN+U can choose the wrong magnetic order, or give one to a crystal that really has none."], "caution": "The crystal's structure or ground state is in some doubt; see the notes after the results.", "structure": {"cell": {"a": 6.609, "b": 9.663, "c": 7.644, "beta": 94.5}, "sites": [["K", "2i", 0, 0.2506, 0], ["Ba", "1g", 0.5, 0, 0.5], ["Pu", "1h", 0.5, 0.5, 0.5], ["Br", "2m", 0.0977, 0, 0.2586], ["Br", "2n", 0.1447, 0.5, 0.2877], ["Br", "4o", 0.369, 0.2867, 0.7101]], "relaxed_in": "r²SCAN+U (U = 1 eV on Pu)", "starting_structure": "a calculated one from the Alexandria database"}, "values": {"filled_shells": {"K 3p": {"electrons_per_atom": 6.0, "centre_eV": -12.38, "lower_mark_eV": -12.6, "upper_mark_eV": -12.2}, "Ba 5p": {"electrons_per_atom": 6.0, "centre_eV": -11.79, "lower_mark_eV": -12.4, "upper_mark_eV": -11.4}, "Pu 6d": {"electrons_per_atom": 2.2, "centre_eV": null, "lower_mark_eV": null, "upper_mark_eV": -2.2}, "Pu 5f": {"electrons_per_atom": 4.9, "centre_eV": -2.51, "lower_mark_eV": -3.0, "upper_mark_eV": -1.2}, "Br 4p": {"electrons_per_atom": 5.5, "centre_eV": -1.61, "lower_mark_eV": -2.9, "upper_mark_eV": -0.6}}, "shares_within_0.3_eV_of_the_valence_band_top_percent": {"Br 4p": 97, "Ba 5d": 1, "the rest": 2}, "shares_within_0.3_eV_of_the_conduction_band_bottom_percent": {"Pu 5f": 80, "Br 4p": 18, "the rest": 2}, "shares_of_the_highest_filled_state_percent": {"Br 4p": 99, "the rest": 1}, "shares_of_the_lowest_empty_state_percent": {"Pu 5f": 84, "Br 4p": 14, "the rest": 1}, "other_spins_edge_below_the_valence_band_top_eV": 0.0, "other_spins_edge_above_the_conduction_band_bottom_eV": 1.32, "top_and_bottom_have_opposite_spins": false}, "ground_state": {"method": "r²SCAN+U", "program": "dft", "energy_above_hull_meV_per_atom": 83, "magnetic_order": "ferromagnetic", "kind_of_order_is_decided_in_this_method": false}, "notes_on_the_results": {"notes": ["Part of Pu 6d lies far down, among the s bands, which pull its lower mark down to −14.2 eV, and can pull its centre too, which comes out at −4.75 eV, so neither is given as a value.", "The highest energy at which K 3p holds most of the states is −12.16 eV, and the next band begins 0.20 eV above that. The highest energy at which Ba 5p holds most of the states is −11.41 eV, and the next band begins 7.95 eV above that.", "The remaining notes are on the crystal's structure and ground state.", "The ground state's moments on plutonium are the spins alone, without the orbital moments that spin–orbit coupling brings. The real moments on plutonium, and their order, may be quite different, or they may vanish.", "The magnetic order is undecided, since the lowest states are too close to rank with confidence.", "The electrons with a U may settle in several states, and this is the lowest that a search found in this cell."]}, "run_times": {"this_property": ["r²SCAN+U single point with density of states, 2 runs (12 atoms, 60 k-points, 432-point k-mesh for the density of states, spin-polarised): 2.1 to 5.6 min each on 16 vCPUs (Intel Xeon).", "Of these, the runs added for the analysis of the shells (methods run: r²SCAN+U) used 34 vCPU-minutes.", "Of these, the runs added for the analysis of the band edges (methods run: r²SCAN+U) used 90 vCPU-minutes.", "A calculation may also rest on runs that weren't added for it."]}}